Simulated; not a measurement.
{"formula": "SrZn2Ga", "space_group": "Amm2", "property": "electric field gradients and quadrupole couplings", "method": {"name": "r²SCAN", "program": "dft", "known_error": "In our tests on 74 crystals, 83 quadrupole couplings of various elements lay typically 10% from the measured ones, and within 25% four times in five, though small ones can be far off."}, "notes": ["The gradients are for atoms at rest. Vzz is the tensor's principal value of largest size. A coupling is the size of eQVzz/h, for the isotope's tabulated quadrupole moment Q (Stone, IAEA, INDC(NDS)-0833, 2021). A site's number counts its element's sites in the structure's order."], "caution": "Some of these results are doubtful; see the notes after them.", "structure": {"cell": {"a": 7.137, "b": 4.176, "c": 11.686}, "sites": [["Sr", "2a", 0, 0, 0], ["Sr", "2b", 0.5, 0, 0.1051], ["Zn", "2a", 0, 0, 0.2782], ["Zn", "2b", 0.5, 0, 0.8202], ["Zn", "4c", 0.1838, 0, 0.7216], ["Ga", "4c", 0.3135, 0, 0.3911]], "relaxed_in": "r²SCAN", "starting_structure": "a calculated one from the Alexandria database"}, "values": {"sites": {"Sr1": {"Vzz_1e21_V_per_m2": 4.52, "asymmetry": 0.77, "isotope": "87Sr", "quadrupole_coupling_size_MHz": 33.4, "highest_NQR_line_MHz": 5.28}, "Sr2": {"Vzz_1e21_V_per_m2": 5.43, "asymmetry": 0.07, "isotope": "87Sr", "quadrupole_coupling_size_MHz": 40.1, "highest_NQR_line_MHz": 6.68}, "Zn1": {"Vzz_1e21_V_per_m2": -1.88, "asymmetry": 0.58, "isotope": "67Zn", "quadrupole_coupling_size_MHz": 5.55, "highest_NQR_line_MHz": 1.57}, "Zn2": {"Vzz_1e21_V_per_m2": 1.54, "asymmetry": 0.69, "isotope": "67Zn", "quadrupole_coupling_size_MHz": 4.53, "highest_NQR_line_MHz": 1.26}, "Zn3": {"Vzz_1e21_V_per_m2": -4.56, "asymmetry": 0.82, "isotope": "67Zn", "quadrupole_coupling_size_MHz": 13.4, "highest_NQR_line_MHz": 3.66}, "Ga": {"Vzz_1e21_V_per_m2": 3.75, "asymmetry": 0.68, "Vzz_axis": "at 49° to its shortest bond (to Zn)", "isotope": "69Ga", "quadrupole_coupling_size_MHz": 15.5, "highest_NQR_line_MHz": 8.33}}}, "ground_state": {"method": "r²SCAN", "program": "dft", "energy_above_hull_meV_per_atom": 74, "magnetic_order": "none"}, "notes_on_the_results": {"notes": ["By Löwdin's projections, Ga's p orbital along the axis of Vzz holds 0.92 electrons, and the two across it 0.94 each on average. These counts move charge from anions to cations, so they compare only between sites with like neighbours, and to about 0.03 electron. In our tests an imbalance of under 0.2 electron followed the gradient poorly.", "At Sr1, Sr2, Zn1, Zn2 and Zn3, a coarser mesh of k-points may change the gradient by up to a quarter, or by 0.04 × 10²¹ V/m² where it is small.", "Where the asymmetry is near 1, Vzz's sign and axis say little."]}, "run_times": {"this_property": ["r²SCAN single point with electric field gradients, 2 runs (8 atoms): 26 s (1,120 k-points) and 48 s (2,240 k-points) on 16 vCPUs (Intel Xeon).", "r²SCAN single point (8 atoms, 540 k-points): 72 s on 4 vCPUs (Intel Xeon).", "Together these used 25 vCPU-minutes."]}}